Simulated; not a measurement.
{"material": "amorphous Hf₀.₉Y₀.₁O₁.₉₅ on 4H-SiC", "family": "amorphous insulators on GaN and silicon carbide", "design": {"channel": "4H-SiC", "host": "Hf", "guest": "Y", "share": 0.1, "nitrogen": 0}, "what": "one periodic stack of amorphous Hf₀.₉Y₀.₁O₁.₉₅ and 4H-SiC(0001), with two interfaces", "formula": "Hf32Y4C120H24O82Si120", "method": "Quenched from the melt with the learned potential PET-MAD, and partly relaxed in r²SCAN with the channel's inner planes held. The barriers use this stack's line-up, HSE06 edges for the channel, and dielectric-dependent PBE0 edges for the vibrating glass. The channel is two mirrored halves, whose backs are capped with hydrogen and face each other across a gap.", "check_against_measurements": {"summary": "Barriers for holes were compared with 18 photoemission values from three groups, mostly of simple oxides on GaN. A change of insulator within one group's values was 0.63 eV off, against 1.03 eV for predicting no change, but among the metal oxides alone it was hardly better than predicting no change. Barriers for electrons failed the same check (1.6 eV off, no better than no change), and oxynitrides, the interface's own dipole and the other properties are unchecked.", "properties": {"barrier for holes": {"bar": "missed, with an error in a change of 0.63 eV, where 0.5 was allowed and predicting no change gives 1.03", "least_change_taken_as_resolved": "0.65 eV"}}, "failed": {"barrier for electrons": "an error in a change of 1.63 eV, against a bar of 0.50 and 1.60 for predicting no change"}}, "known_limit": "Against 12 measured cases on GaN and SiC, ten of this method's conduction edges were within about 0.8 eV, as often high as low. MgO's was about 3 eV too low, and that of an oxide of Al and Ti 1.5 eV too high. So a change in the barrier for electrons between insulators was no better than predicting none.", "caveats": ["By our own rule, a cell is partly crystallised if its cations' strongest Bragg peak is over half a perfect crystal's. Glassy ones have 0.15 to 0.4 of it, and some lie between.", "The hybrid's gaps of these glasses can miss those of real films by about 2 eV either way. Silica's is 9.9 eV against a measured 8.9 (Afanas'ev and Stesmans, 2000), and MgO's barriers on GaN are 2.3 eV for holes and 0.1 for electrons, against a measured 1.2 and 2.8 (Supardan and colleagues, 2019)."], "against_photoemission": "This very pair wasn't compared. In the check's HfO₂ on 4H-SiC, the insulator's conduction edge over the channel's valence edge is 0.23 eV above one group's measured value, and the barrier for holes is 0.57 eV above one group's measured value. This design may miss by another amount.", "quench_ps": 13.8, "partly_crystallised": false, "strongest_bragg_peak_of_the_cations": 0.325, "barriers_ev": {"electrons": 0.695, "holes": 2.338}, "r2scan_gap_at_one_k_point_ev": 2.895, "largest_force_left_ev_angstrom": 0.045, "structure_from_learned_potential": {"lattice_angstrom": [[9.228, 5.328, 0.0], [-9.228, 5.328, 0.0], [0.0, 0.0, 46.167]], "sites_fractional": [["Si", 0.999, 0.5074, 0.5946], ["Si", 0.1656, 0.8389, 0.5941], ["Si", 0.9959, 0.0035, 0.594], ["Si", 0.1706, 0.342, 0.5932], ["Si", 0.3337, 0.6757, 0.5958], ["Si", 0.3326, 0.1718, 0.594], ["Si", 0.5012, 0.5062, 0.5936], ["Si", 0.663, 0.8384, 0.5929], ["Si", 0.4988, 0.0034, 0.5936], ["Si", 0.6641, 0.3344, 0.5936], ["Si", 0.8324, 0.6735, 0.5947], ["Si", 0.8344, 0.1732, 0.5932], ["C", 0.1655, 0.671, 0.5809], ["C", 0.332, 0.0044, 0.5803], ["C", 0.1653, 0.1708, 0.5807], ["C", 0.3348, 0.5081, 0.5806], ["C", 0.4968, 0.8373, 0.5798], ["C", 0.4997, 0.3372, 0.5802], ["C", 0.6672, 0.6714, 0.5801], ["C", 0.8323, 0.0056, 0.5798], ["C", 0.6668, 0.17, 0.5799], ["C", 0.8311, 0.504, 0.5811], ["C", 0.9987, 0.838, 0.5804], ["C", 0.0019, 0.341, 0.5806], ["Si", 0.1666, 0.6672, 0.5396], ["Si", 0.3329, 0.0005, 0.5393], ["Si", 0.1664, 0.1671, 0.5393], ["Si", 0.3336, 0.5019, 0.5394], ["Si", 0.4989, 0.8336, 0.5392], ["Si", 0.5, 0.3339, 0.5392], ["Si", 0.667, 0.6673, 0.5393], ["Si", 0.8332, 0.001, 0.5391], ["Si", 0.6666, 0.1668, 0.5391], ["Si", 0.8328, 0.5008, 0.5395], ["Si", 0.9996, 0.8341, 0.5394], ["Si", 0.0005, 0.335, 0.5393], ["C", 0.1667, 0.5, 0.5255], ["C", 0.3333, 0.8333, 0.5255], ["C", 0.1667, 1.0, 0.5255], ["C", 0.3333, 0.3333, 0.5255], ["C", 0.5, 0.6667, 0.5255], ["C", 0.5, 0.1667, 0.5255], ["C", 0.6667, 0.5, 0.5255], ["C", 0.8333, 0.8333, 0.5255], ["C", 0.6667, 1.0, 0.5255], ["C", 0.8333, 0.3333, 0.5255], ["C", 0.0, 0.6667, 0.5255], ["C", 0.0, 0.1667, 0.5255], ["Si", 0.1667, 0.5, 0.4845], ["Si", 0.3333, 0.8333, 0.4845], ["Si", 0.1667, 1.0, 0.4845], ["Si", 0.3333, 0.3333, 0.4845], ["Si", 0.5, 0.6667, 0.4845], ["Si", 0.5, 0.1667, 0.4845], ["Si", 0.6667, 0.5, 0.4845], ["Si", 0.8333, 0.8333, 0.4845], ["Si", 0.6667, 1.0, 0.4845], ["Si", 0.8333, 0.3333, 0.4845], ["Si", 0.0, 0.6667, 0.4845], ["Si", 0.0, 0.1667, 0.4845], ["C", 0.1667, 0.6667, 0.4708], ["C", 0.3333, 0.0, 0.4708], ["C", 0.1667, 0.1667, 0.4708], ["C", 0.3333, 0.5, 0.4708], ["C", 0.5, 0.8333, 0.4708], ["C", 0.5, 0.3333, 0.4708], ["C", 0.6667, 0.6667, 0.4708], ["C", 0.8333, 0.0, 0.4708], ["C", 0.6667, 0.1667, 0.4708], ["C", 0.8333, 0.5, 0.4708], ["C", 0.0, 0.8333, 0.4708], ["C", 0.0, 0.3333, 0.4708], ["Si", 0.1667, 0.6667, 0.43], ["Si", 0.3333, 0.0, 0.43], ["Si", 0.1667, 0.1667, 0.43], ["Si", 0.3333, 0.5, 0.43], ["Si", 0.5, 0.8333, 0.43], ["Si", 0.5, 0.3333, 0.43], ["Si", 0.6667, 0.6667, 0.43], ["Si", 0.8333, 0.0, 0.43], ["Si", 0.6667, 0.1667, 0.43], ["Si", 0.8333, 0.5, 0.43], ["Si", 0.0, 0.8333, 0.43], ["Si", 0.0, 0.3333, 0.43], ["C", 1.0, 0.5, 0.4165], ["C", 0.1667, 0.8333, 0.4165], ["C", 0.0, 0.0, 0.4165], ["C", 0.1667, 0.3333, 0.4165], ["C", 0.3333, 0.6667, 0.4165], ["C", 0.3333, 0.1667, 0.4165], ["C", 0.5, 0.5, 0.4165], ["C", 0.6667, 0.8333, 0.4165], ["C", 0.5, 1.0, 0.4165], ["C", 0.6667, 0.3333, 0.4165], ["C", 0.8333, 0.6667, 0.4165], ["C", 0.8333, 0.1667, 0.4165], ["Si", 1.0, 0.5, 0.3754], ["Si", 0.1667, 0.8333, 0.3754], ["Si", 0.0, 0.0, 0.3754], ["Si", 0.1667, 0.3333, 0.3754], ["Si", 0.3333, 0.6667, 0.3754], ["Si", 0.3333, 0.1667, 0.3754], ["Si", 0.5, 0.5, 0.3754], ["Si", 0.6667, 0.8333, 0.3754], ["Si", 0.5, 1.0, 0.3754], ["Si", 0.6667, 0.3333, 0.3754], ["Si", 0.8333, 0.6667, 0.3754], ["Si", 0.8333, 0.1667, 0.3754], ["C", 0.1667, 0.6667, 0.3618], ["C", 0.3333, 0.0, 0.3618], ["C", 0.1667, 0.1667, 0.3618], ["C", 0.3333, 0.5, 0.3618], ["C", 0.5, 0.8333, 0.3618], ["C", 0.5, 0.3333, 0.3618], ["C", 0.6667, 0.6667, 0.3618], ["C", 0.8333, 0.0, 0.3618], ["C", 0.6667, 0.1667, 0.3618], ["C", 0.8333, 0.5, 0.3618], ["C", 0.0, 0.8333, 0.3618], ["C", 0.0, 0.3333, 0.3618], ["H", 0.1667, 0.6667, 0.3386], ["H", 0.3333, 0.0, 0.3386], ["H", 0.1667, 0.1667, 0.3386], ["H", 0.3333, 0.5, 0.3386], ["H", 0.5, 0.8333, 0.3386], ["H", 0.5, 0.3333, 0.3386], ["H", 0.6667, 0.6667, 0.3386], ["H", 0.8333, 0.0, 0.3386], ["H", 0.6667, 0.1667, 0.3386], ["H", 0.8333, 0.5, 0.3386], ["H", 0.0, 0.8333, 0.3386], ["H", 0.0, 0.3333, 0.3386], ["Si", 0.0006, 0.4982, 0.9998], ["Si", 0.166, 0.8354, 0.9983], ["Si", 0.9979, 0.9972, 0.9994], ["Si", 0.164, 0.3295, 0.0014], ["Si", 0.3382, 0.6686, 0.0006], ["Si", 0.3328, 0.1638, 0.0002], ["Si", 0.503, 0.4953, 0.0004], ["Si", 0.6687, 0.8378, 0.9983], ["Si", 0.4986, 0.9974, 0.9992], ["Si", 0.6659, 0.3323, 0.0003], ["Si", 0.836, 0.6657, 0.9984], ["Si", 0.8349, 0.168, 0.0008], ["C", 0.1689, 0.668, 0.0121], ["C", 0.3328, 0.9979, 0.0133], ["C", 0.1649, 0.1628, 0.0134], ["C", 0.3352, 0.4989, 0.0133], ["C", 0.5026, 0.8337, 0.0137], ["C", 0.4998, 0.3304, 0.0144], ["C", 0.6685, 0.6679, 0.0115], ["C", 0.8339, 0.9996, 0.0136], ["C", 0.6656, 0.1656, 0.013], ["C", 0.8333, 0.4995, 0.0134], ["C", 0.9991, 0.8321, 0.0131], ["C", 0.0005, 0.3336, 0.0145], ["Si", 0.1672, 0.6673, 0.0539], ["Si", 0.3331, 0.9993, 0.0542], ["Si", 0.1659, 0.1654, 0.0545], ["Si", 0.3339, 0.5001, 0.0545], ["Si", 0.5007, 0.8336, 0.0545], ["Si", 0.5, 0.3328, 0.0548], ["Si", 0.6674, 0.6674, 0.0537], ["Si", 0.8333, 0.9995, 0.0544], ["Si", 0.6661, 0.1664, 0.0543], ["Si", 0.8333, 0.5002, 0.0543], ["Si", 0.9997, 0.8331, 0.0541], ["Si", 0.9999, 0.3335, 0.0549], ["C", 0.1667, 0.5, 0.0681], ["C", 0.3333, 0.8333, 0.0681], ["C", 0.1667, 1.0, 0.0681], ["C", 0.3333, 0.3333, 0.0681], ["C", 0.5, 0.6667, 0.0681], ["C", 0.5, 0.1667, 0.0681], ["C", 0.6667, 0.5, 0.0681], ["C", 0.8333, 0.8333, 0.0681], ["C", 0.6667, 1.0, 0.0681], ["C", 0.8333, 0.3333, 0.0681], ["C", 0.0, 0.6667, 0.0681], ["C", 0.0, 0.1667, 0.0681], ["Si", 0.1667, 0.5, 0.1091], ["Si", 0.3333, 0.8333, 0.1091], ["Si", 0.1667, 1.0, 0.1091], ["Si", 0.3333, 0.3333, 0.1091], ["Si", 0.5, 0.6667, 0.1091], ["Si", 0.5, 0.1667, 0.1091], ["Si", 0.6667, 0.5, 0.1091], ["Si", 0.8333, 0.8333, 0.1091], ["Si", 0.6667, 1.0, 0.1091], ["Si", 0.8333, 0.3333, 0.1091], ["Si", 0.0, 0.6667, 0.1091], ["Si", 0.0, 0.1667, 0.1091], ["C", 0.1667, 0.6667, 0.1227], ["C", 0.3333, 0.0, 0.1227], ["C", 0.1667, 0.1667, 0.1227], ["C", 0.3333, 0.5, 0.1227], ["C", 0.5, 0.8333, 0.1227], ["C", 0.5, 0.3333, 0.1227], ["C", 0.6667, 0.6667, 0.1227], ["C", 0.8333, 0.0, 0.1227], ["C", 0.6667, 0.1667, 0.1227], ["C", 0.8333, 0.5, 0.1227], ["C", 0.0, 0.8333, 0.1227], ["C", 0.0, 0.3333, 0.1227], ["Si", 0.1667, 0.6667, 0.1636], ["Si", 0.3333, 0.0, 0.1636], ["Si", 0.1667, 0.1667, 0.1636], ["Si", 0.3333, 0.5, 0.1636], ["Si", 0.5, 0.8333, 0.1636], ["Si", 0.5, 0.3333, 0.1636], ["Si", 0.6667, 0.6667, 0.1636], ["Si", 0.8333, 0.0, 0.1636], ["Si", 0.6667, 0.1667, 0.1636], ["Si", 0.8333, 0.5, 0.1636], ["Si", 0.0, 0.8333, 0.1636], ["Si", 0.0, 0.3333, 0.1636], ["C", 1.0, 0.5, 0.1771], ["C", 0.1667, 0.8333, 0.1771], ["C", 0.0, 0.0, 0.1771], ["C", 0.1667, 0.3333, 0.1771], ["C", 0.3333, 0.6667, 0.1771], ["C", 0.3333, 0.1667, 0.1771], ["C", 0.5, 0.5, 0.1771], ["C", 0.6667, 0.8333, 0.1771], ["C", 0.5, 1.0, 0.1771], ["C", 0.6667, 0.3333, 0.1771], ["C", 0.8333, 0.6667, 0.1771], ["C", 0.8333, 0.1667, 0.1771], ["Si", 1.0, 0.5, 0.2181], ["Si", 0.1667, 0.8333, 0.2181], ["Si", 0.0, 0.0, 0.2181], ["Si", 0.1667, 0.3333, 0.2181], ["Si", 0.3333, 0.6667, 0.2181], ["Si", 0.3333, 0.1667, 0.2181], ["Si", 0.5, 0.5, 0.2181], ["Si", 0.6667, 0.8333, 0.2181], ["Si", 0.5, 1.0, 0.2181], ["Si", 0.6667, 0.3333, 0.2181], ["Si", 0.8333, 0.6667, 0.2181], ["Si", 0.8333, 0.1667, 0.2181], ["C", 0.1667, 0.6667, 0.2318], ["C", 0.3333, 0.0, 0.2318], ["C", 0.1667, 0.1667, 0.2318], ["C", 0.3333, 0.5, 0.2318], ["C", 0.5, 0.8333, 0.2318], ["C", 0.5, 0.3333, 0.2318], ["C", 0.6667, 0.6667, 0.2318], ["C", 0.8333, 0.0, 0.2318], ["C", 0.6667, 0.1667, 0.2318], ["C", 0.8333, 0.5, 0.2318], ["C", 0.0, 0.8333, 0.2318], ["C", 0.0, 0.3333, 0.2318], ["H", 0.1667, 0.6667, 0.255], ["H", 0.3333, 0.0, 0.255], ["H", 0.1667, 0.1667, 0.255], ["H", 0.3333, 0.5, 0.255], ["H", 0.5, 0.8333, 0.255], ["H", 0.5, 0.3333, 0.255], ["H", 0.6667, 0.6667, 0.255], ["H", 0.8333, 0.0, 0.255], ["H", 0.6667, 0.1667, 0.255], ["H", 0.8333, 0.5, 0.255], ["H", 0.0, 0.8333, 0.255], ["H", 0.0, 0.3333, 0.255], ["O", 0.8524, 0.1967, 0.629], ["O", 0.4955, 0.013, 0.6288], ["O", 0.6709, 0.0165, 0.9138], ["Hf", 0.0206, 0.9548, 0.7926], ["O", 0.9534, 0.4567, 0.8579], ["Hf", 0.4805, 0.2823, 0.9348], ["O", 0.8478, 0.6627, 0.9623], ["O", 0.8126, 0.9393, 0.8579], ["Hf", 0.3279, 0.4802, 0.9447], ["O", 0.2346, 0.1628, 0.7825], ["O", 0.3302, 0.8196, 0.9107], ["O", 0.8519, 0.8705, 0.9113], ["Hf", 0.3378, 0.7168, 0.8386], ["O", 0.8702, 0.3298, 0.9127], ["Hf", 0.8287, 0.3492, 0.658], ["O", 0.5933, 0.0374, 0.7404], ["Hf", 0.7038, 0.7569, 0.8776], ["O", 0.6667, 0.3813, 0.9097], ["Hf", 0.0137, 0.837, 0.933], ["O", 0.3769, 0.9726, 0.6819], ["Hf", 0.0135, 0.1782, 0.6548], ["O", 0.243, 0.0736, 0.7201], ["O", 0.5087, 0.2278, 0.8027], ["O", 0.6038, 0.8838, 0.6869], ["O", 0.4592, 0.9178, 0.8579], ["O", 0.4912, 0.9803, 0.9643], ["O", 0.839, 0.9525, 0.7954], ["Hf", 0.6463, 0.4543, 0.7083], ["O", 0.3766, 0.7835, 0.7202], ["O", 0.6734, 0.8599, 0.9625], ["O", 0.2271, 0.5268, 0.8594], ["O", 0.84, 0.5139, 0.6816], ["O", 0.703, 0.1966, 0.8537], ["O", 0.4967, 0.5047, 0.6287], ["Hf", 0.3611, 0.7645, 0.6723], ["Hf", 0.3263, 0.7404, 0.7666], ["Hf", 0.041, 0.3778, 0.8866], ["O", 0.9907, 0.7727, 0.8069], ["O", 0.4971, 0.475, 0.9647], ["O", 0.9692, 0.6582, 0.913], ["Hf", 0.3557, 0.4026, 0.6605], ["O", 0.8441, 0.1693, 0.9659], ["Y", 0.7, 0.3193, 0.7697], ["O", 0.6766, 0.6429, 0.6956], ["O", 0.2465, 0.6285, 0.802], ["O", 0.3737, 0.5766, 0.6815], ["Hf", 0.3981, 0.0013, 0.7252], ["Hf", 0.0249, 0.0119, 0.7165], ["O", 0.1662, 0.3311, 0.9661], ["Hf", 0.3254, 0.2534, 0.7439], ["O", 0.4856, 0.3312, 0.6781], ["Hf", 0.9463, 0.6306, 0.8386], ["O", 0.1224, 0.2306, 0.7354], ["O", 0.7921, 0.5167, 0.7412], ["Hf", 0.0085, 0.055, 0.8717], ["Hf", 0.3813, 0.5066, 0.8792], ["O", 0.4689, 0.4586, 0.7326], ["O", 0.4568, 0.119, 0.9073], ["Hf", 0.8521, 0.0399, 0.9369], ["Y", 0.7639, 0.8095, 0.661], ["O", 0.7218, 0.1495, 0.7985], ["Hf", 0.7478, 0.086, 0.7061], ["Y", 0.0199, 0.6927, 0.7309], ["O", 0.818, 0.9967, 0.7373], ["Y", 0.5263, 0.687, 0.7193], ["O", 0.0025, 0.1713, 0.9068], ["Hf", 0.4765, 0.1494, 0.6558], ["O", 0.6572, 0.841, 0.6274], ["O", 0.4695, 0.9, 0.7997], ["O", 0.1128, 0.063, 0.8334], ["O", 0.5123, 0.68, 0.8533], ["O", 0.1819, 0.2272, 0.6791], ["O", 0.9957, 0.8825, 0.7499], ["O", 0.9839, 0.5129, 0.6309], ["O", 0.0049, 0.2369, 0.854], ["O", 0.1691, 0.7583, 0.8526], ["Hf", 0.8965, 0.3025, 0.8246], ["O", 0.3412, 0.1823, 0.6296], ["O", 0.3337, 0.6913, 0.631], ["O", 0.9915, 0.4912, 0.9649], ["O", 0.8419, 0.6864, 0.6307], ["O", 0.6619, 0.3398, 0.9643], ["O", 0.982, 0.0068, 0.6297], ["O", 0.5206, 0.6749, 0.9099], ["O", 0.023, 0.3146, 0.7919], ["O", 0.5315, 0.757, 0.764], ["O", 0.1781, 0.3437, 0.6295], ["O", 0.1521, 0.8444, 0.9633], ["O", 0.1306, 0.568, 0.7474], ["O", 0.8419, 0.2721, 0.7391], ["Hf", 0.8488, 0.4876, 0.9368], ["Hf", 0.4911, 0.8437, 0.9343], ["O", 0.8009, 0.6584, 0.8605], ["O", 0.1505, 0.684, 0.6839], ["O", 0.852, 0.4558, 0.8083], ["O", 0.3591, 0.6693, 0.9641], ["O", 0.339, 0.1666, 0.9651], ["Hf", 0.5342, 0.0742, 0.8259], ["Hf", 0.3278, 0.2112, 0.8236], ["Hf", 0.2918, 0.9301, 0.8815], ["O", 0.3724, 0.0894, 0.8487], ["O", 0.8895, 0.0181, 0.6847], ["O", 0.1269, 0.9657, 0.896], ["O", 0.156, 0.8344, 0.6295], ["O", 0.9925, 0.8301, 0.6905], ["O", 0.3742, 0.3678, 0.8499], ["Hf", 0.0402, 0.3532, 0.7512], ["O", 0.5101, 0.2361, 0.7373], ["O", 0.3819, 0.371, 0.9135], ["O", 0.2512, 0.8726, 0.7551], ["O", 0.9279, 0.2705, 0.6829], ["Hf", 0.6862, 0.9629, 0.7735], ["Hf", 0.6677, 0.195, 0.8958], ["Hf", 0.0126, 0.705, 0.6585], ["O", 0.66, 0.3162, 0.6298], ["O", 0.6553, 0.2024, 0.6833], ["O", 0.2187, 0.4835, 0.9107], ["O", 0.9837, 0.9868, 0.963]]}, "structure_after_r2scan": {"lattice_angstrom": [[9.228, 5.328, 0.0], [-9.228, 5.328, 0.0], [0.0, 0.0, 46.167]], "sites_fractional": [["Si", 0.9981, 0.5037, 0.5943], ["Si", 0.1652, 0.8359, 0.5939], ["Si", 0.9954, 0.0002, 0.5937], ["Si", 0.1696, 0.3383, 0.5932], ["Si", 0.333, 0.6722, 0.5954], ["Si", 0.3324, 0.169, 0.5938], ["Si", 0.501, 0.5036, 0.5936], ["Si", 0.6629, 0.8359, 0.5929], ["Si", 0.4987, 0.0004, 0.593], ["Si", 0.6633, 0.331, 0.5937], ["Si", 0.832, 0.6701, 0.5943], ["Si", 0.8342, 0.1702, 0.5929], ["C", 0.1649, 0.6683, 0.5809], ["C", 0.3316, 0.002, 0.5803], ["C", 0.165, 0.1681, 0.5806], ["C", 0.3342, 0.5049, 0.5806], ["C", 0.4968, 0.8345, 0.5796], ["C", 0.4995, 0.335, 0.5803], ["C", 0.6668, 0.6691, 0.5801], ["C", 0.8319, 0.0029, 0.5797], ["C", 0.6667, 0.1676, 0.5798], ["C", 0.8303, 0.5009, 0.5811], ["C", 0.9986, 0.8354, 0.5803], ["C", 0.0018, 0.3384, 0.5806], ["Si", 0.1665, 0.6667, 0.5396], ["Si", 0.3327, 0.0001, 0.5393], ["Si", 0.1663, 0.1665, 0.5393], ["Si", 0.3335, 0.5013, 0.5394], ["Si", 0.4989, 0.8331, 0.5391], ["Si", 0.5001, 0.3335, 0.5392], ["Si", 0.6668, 0.6668, 0.5393], ["Si", 0.833, 0.0005, 0.539], ["Si", 0.6666, 0.1665, 0.539], ["Si", 0.8325, 0.5001, 0.5395], ["Si", 0.9996, 0.8337, 0.5393], ["Si", 0.0006, 0.3346, 0.5392], ["C", 0.1667, 0.5, 0.5255], ["C", 0.3333, 0.8333, 0.5255], ["C", 0.1667, 1.0, 0.5255], ["C", 0.3333, 0.3333, 0.5255], ["C", 0.5, 0.6667, 0.5255], ["C", 0.5, 0.1667, 0.5255], ["C", 0.6667, 0.5, 0.5255], ["C", 0.8333, 0.8333, 0.5255], ["C", 0.6667, 1.0, 0.5255], ["C", 0.8333, 0.3333, 0.5255], ["C", 0.0, 0.6667, 0.5255], ["C", 0.0, 0.1667, 0.5255], ["Si", 0.1667, 0.5, 0.4845], ["Si", 0.3333, 0.8333, 0.4845], ["Si", 0.1667, 1.0, 0.4845], ["Si", 0.3333, 0.3333, 0.4845], ["Si", 0.5, 0.6667, 0.4845], ["Si", 0.5, 0.1667, 0.4845], ["Si", 0.6667, 0.5, 0.4845], ["Si", 0.8333, 0.8333, 0.4845], ["Si", 0.6667, 1.0, 0.4845], ["Si", 0.8333, 0.3333, 0.4845], ["Si", 0.0, 0.6667, 0.4845], ["Si", 0.0, 0.1667, 0.4845], ["C", 0.1667, 0.6667, 0.4708], ["C", 0.3333, 0.0, 0.4708], ["C", 0.1667, 0.1667, 0.4708], ["C", 0.3333, 0.5, 0.4708], ["C", 0.5, 0.8333, 0.4708], ["C", 0.5, 0.3333, 0.4708], ["C", 0.6667, 0.6667, 0.4708], ["C", 0.8333, 0.0, 0.4708], ["C", 0.6667, 0.1667, 0.4708], ["C", 0.8333, 0.5, 0.4708], ["C", 0.0, 0.8333, 0.4708], ["C", 0.0, 0.3333, 0.4708], ["Si", 0.1667, 0.6667, 0.43], ["Si", 0.3333, 0.0, 0.43], ["Si", 0.1667, 0.1667, 0.43], ["Si", 0.3333, 0.5, 0.43], ["Si", 0.5, 0.8333, 0.43], ["Si", 0.5, 0.3333, 0.43], ["Si", 0.6667, 0.6667, 0.43], ["Si", 0.8333, 0.0, 0.43], ["Si", 0.6667, 0.1667, 0.43], ["Si", 0.8333, 0.5, 0.43], ["Si", 0.0, 0.8333, 0.43], ["Si", 0.0, 0.3333, 0.43], ["C", 1.0, 0.5, 0.4165], ["C", 0.1667, 0.8333, 0.4165], ["C", 0.0, 0.0, 0.4165], ["C", 0.1667, 0.3333, 0.4165], ["C", 0.3333, 0.6667, 0.4165], ["C", 0.3333, 0.1667, 0.4165], ["C", 0.5, 0.5, 0.4165], ["C", 0.6667, 0.8333, 0.4165], ["C", 0.5, 1.0, 0.4165], ["C", 0.6667, 0.3333, 0.4165], ["C", 0.8333, 0.6667, 0.4165], ["C", 0.8333, 0.1667, 0.4165], ["Si", 1.0, 0.5, 0.3754], ["Si", 0.1667, 0.8333, 0.3754], ["Si", 0.0, 0.0, 0.3754], ["Si", 0.1667, 0.3333, 0.3754], ["Si", 0.3333, 0.6667, 0.3754], ["Si", 0.3333, 0.1667, 0.3754], ["Si", 0.5, 0.5, 0.3754], ["Si", 0.6667, 0.8333, 0.3754], ["Si", 0.5, 1.0, 0.3754], ["Si", 0.6667, 0.3333, 0.3754], ["Si", 0.8333, 0.6667, 0.3754], ["Si", 0.8333, 0.1667, 0.3754], ["C", 0.1667, 0.6667, 0.3618], ["C", 0.3333, 0.0, 0.3618], ["C", 0.1667, 0.1667, 0.3618], ["C", 0.3333, 0.5, 0.3618], ["C", 0.5, 0.8333, 0.3618], ["C", 0.5, 0.3333, 0.3618], ["C", 0.6667, 0.6667, 0.3618], ["C", 0.8333, 0.0, 0.3618], ["C", 0.6667, 0.1667, 0.3618], ["C", 0.8333, 0.5, 0.3618], ["C", 0.0, 0.8333, 0.3618], ["C", 0.0, 0.3333, 0.3618], ["H", 0.1667, 0.6667, 0.3386], ["H", 0.3333, 0.0, 0.3386], ["H", 0.1667, 0.1667, 0.3386], ["H", 0.3333, 0.5, 0.3386], ["H", 0.5, 0.8333, 0.3386], ["H", 0.5, 0.3333, 0.3386], ["H", 0.6667, 0.6667, 0.3386], ["H", 0.8333, 0.0, 0.3386], ["H", 0.6667, 0.1667, 0.3386], ["H", 0.8333, 0.5, 0.3386], ["H", 0.0, 0.8333, 0.3386], ["H", 0.0, 0.3333, 0.3386], ["Si", 0.0009, 0.496, 1.0], ["Si", 0.1664, 0.8334, 0.9985], ["Si", 0.9984, 0.9954, 0.9996], ["Si", 0.1656, 0.3292, 0.0011], ["Si", 0.3381, 0.6659, 0.0005], ["Si", 0.3331, 0.1622, 0.0003], ["Si", 0.5031, 0.4934, 0.0004], ["Si", 0.6689, 0.8355, 0.9985], ["Si", 0.4986, 0.9954, 0.9993], ["Si", 0.6659, 0.3302, 0.0004], ["Si", 0.8359, 0.6632, 0.9985], ["Si", 0.8357, 0.1662, 0.0007], ["C", 0.1692, 0.6661, 0.0121], ["C", 0.3332, 0.9965, 0.0133], ["C", 0.1654, 0.162, 0.0132], ["C", 0.3358, 0.4976, 0.0135], ["C", 0.5023, 0.8318, 0.0136], ["C", 0.5002, 0.3288, 0.0144], ["C", 0.6688, 0.6661, 0.0115], ["C", 0.8343, 0.9982, 0.0136], ["C", 0.6663, 0.1637, 0.0129], ["C", 0.8337, 0.4976, 0.0134], ["C", 0.9993, 0.8302, 0.0131], ["C", 0.0013, 0.3319, 0.0143], ["Si", 0.1673, 0.667, 0.0539], ["Si", 0.3331, 0.9991, 0.0542], ["Si", 0.166, 0.1653, 0.0544], ["Si", 0.3339, 0.4998, 0.0545], ["Si", 0.5006, 0.8332, 0.0544], ["Si", 0.5, 0.3324, 0.0548], ["Si", 0.6673, 0.667, 0.0537], ["Si", 0.8334, 0.9993, 0.0544], ["Si", 0.6662, 0.166, 0.0542], ["Si", 0.8332, 0.4997, 0.0543], ["Si", 0.9996, 0.8327, 0.0541], ["Si", 0.0001, 0.3331, 0.0548], ["C", 0.1667, 0.5, 0.0681], ["C", 0.3333, 0.8333, 0.0681], ["C", 0.1667, 1.0, 0.0681], ["C", 0.3333, 0.3333, 0.0681], ["C", 0.5, 0.6667, 0.0681], ["C", 0.5, 0.1667, 0.0681], ["C", 0.6667, 0.5, 0.0681], ["C", 0.8333, 0.8333, 0.0681], ["C", 0.6667, 1.0, 0.0681], ["C", 0.8333, 0.3333, 0.0681], ["C", 0.0, 0.6667, 0.0681], ["C", 0.0, 0.1667, 0.0681], ["Si", 0.1667, 0.5, 0.1091], ["Si", 0.3333, 0.8333, 0.1091], ["Si", 0.1667, 1.0, 0.1091], ["Si", 0.3333, 0.3333, 0.1091], ["Si", 0.5, 0.6667, 0.1091], ["Si", 0.5, 0.1667, 0.1091], ["Si", 0.6667, 0.5, 0.1091], ["Si", 0.8333, 0.8333, 0.1091], ["Si", 0.6667, 1.0, 0.1091], ["Si", 0.8333, 0.3333, 0.1091], ["Si", 0.0, 0.6667, 0.1091], ["Si", 0.0, 0.1667, 0.1091], ["C", 0.1667, 0.6667, 0.1227], ["C", 0.3333, 0.0, 0.1227], ["C", 0.1667, 0.1667, 0.1227], ["C", 0.3333, 0.5, 0.1227], ["C", 0.5, 0.8333, 0.1227], ["C", 0.5, 0.3333, 0.1227], ["C", 0.6667, 0.6667, 0.1227], ["C", 0.8333, 0.0, 0.1227], ["C", 0.6667, 0.1667, 0.1227], ["C", 0.8333, 0.5, 0.1227], ["C", 0.0, 0.8333, 0.1227], ["C", 0.0, 0.3333, 0.1227], ["Si", 0.1667, 0.6667, 0.1636], ["Si", 0.3333, 0.0, 0.1636], ["Si", 0.1667, 0.1667, 0.1636], ["Si", 0.3333, 0.5, 0.1636], ["Si", 0.5, 0.8333, 0.1636], ["Si", 0.5, 0.3333, 0.1636], ["Si", 0.6667, 0.6667, 0.1636], ["Si", 0.8333, 0.0, 0.1636], ["Si", 0.6667, 0.1667, 0.1636], ["Si", 0.8333, 0.5, 0.1636], ["Si", 0.0, 0.8333, 0.1636], ["Si", 0.0, 0.3333, 0.1636], ["C", 1.0, 0.5, 0.1771], ["C", 0.1667, 0.8333, 0.1771], ["C", 0.0, 0.0, 0.1771], ["C", 0.1667, 0.3333, 0.1771], ["C", 0.3333, 0.6667, 0.1771], ["C", 0.3333, 0.1667, 0.1771], ["C", 0.5, 0.5, 0.1771], ["C", 0.6667, 0.8333, 0.1771], ["C", 0.5, 1.0, 0.1771], ["C", 0.6667, 0.3333, 0.1771], ["C", 0.8333, 0.6667, 0.1771], ["C", 0.8333, 0.1667, 0.1771], ["Si", 1.0, 0.5, 0.2181], ["Si", 0.1667, 0.8333, 0.2181], ["Si", 0.0, 0.0, 0.2181], ["Si", 0.1667, 0.3333, 0.2181], ["Si", 0.3333, 0.6667, 0.2181], ["Si", 0.3333, 0.1667, 0.2181], ["Si", 0.5, 0.5, 0.2181], ["Si", 0.6667, 0.8333, 0.2181], ["Si", 0.5, 1.0, 0.2181], ["Si", 0.6667, 0.3333, 0.2181], ["Si", 0.8333, 0.6667, 0.2181], ["Si", 0.8333, 0.1667, 0.2181], ["C", 0.1667, 0.6667, 0.2318], ["C", 0.3333, 0.0, 0.2318], ["C", 0.1667, 0.1667, 0.2318], ["C", 0.3333, 0.5, 0.2318], ["C", 0.5, 0.8333, 0.2318], ["C", 0.5, 0.3333, 0.2318], ["C", 0.6667, 0.6667, 0.2318], ["C", 0.8333, 0.0, 0.2318], ["C", 0.6667, 0.1667, 0.2318], ["C", 0.8333, 0.5, 0.2318], ["C", 0.0, 0.8333, 0.2318], ["C", 0.0, 0.3333, 0.2318], ["H", 0.1667, 0.6667, 0.255], ["H", 0.3333, 0.0, 0.255], ["H", 0.1667, 0.1667, 0.255], ["H", 0.3333, 0.5, 0.255], ["H", 0.5, 0.8333, 0.255], ["H", 0.5, 0.3333, 0.255], ["H", 0.6667, 0.6667, 0.255], ["H", 0.8333, 0.0, 0.255], ["H", 0.6667, 0.1667, 0.255], ["H", 0.8333, 0.5, 0.255], ["H", 0.0, 0.8333, 0.255], ["H", 0.0, 0.3333, 0.255], ["O", 0.8528, 0.1911, 0.6288], ["O", 0.4952, 0.0074, 0.6282], ["O", 0.6709, 0.01, 0.914], ["Hf", 0.0181, 0.9346, 0.792], ["O", 0.9522, 0.4404, 0.8573], ["Hf", 0.4806, 0.2719, 0.9347], ["O", 0.8474, 0.6576, 0.9623], ["O", 0.8075, 0.9233, 0.8577], ["Hf", 0.3347, 0.4796, 0.9439], ["O", 0.2313, 0.1412, 0.7815], ["O", 0.3251, 0.8072, 0.9117], ["O", 0.8516, 0.8623, 0.911], ["Hf", 0.3323, 0.7004, 0.8383], ["O", 0.8716, 0.3209, 0.9124], ["Hf", 0.8262, 0.338, 0.6577], ["O", 0.5874, 0.0194, 0.7407], ["Hf", 0.7015, 0.7427, 0.878], ["O", 0.6676, 0.3711, 0.9097], ["Hf", 0.0116, 0.828, 0.9338], ["O", 0.3764, 0.9593, 0.6818], ["Hf", 0.012, 0.1689, 0.6548], ["O", 0.2352, 0.0533, 0.7192], ["O", 0.5046, 0.2072, 0.8027], ["O", 0.597, 0.8685, 0.6865], ["O", 0.4549, 0.9, 0.8585], ["O", 0.4916, 0.978, 0.9641], ["O", 0.8346, 0.9291, 0.7941], ["Hf", 0.6427, 0.4408, 0.7078], ["O", 0.3703, 0.7659, 0.7204], ["O", 0.6738, 0.8562, 0.9626], ["O", 0.2258, 0.5093, 0.8585], ["O", 0.8395, 0.5032, 0.6819], ["O", 0.6989, 0.181, 0.8536], ["O", 0.4977, 0.501, 0.6289], ["Hf", 0.3591, 0.7508, 0.6722], ["Hf", 0.3182, 0.7212, 0.7669], ["Hf", 0.0399, 0.3615, 0.8862], ["O", 0.9907, 0.7543, 0.8066], ["O", 0.4985, 0.4722, 0.9647], ["O", 0.9693, 0.6504, 0.9133], ["Hf", 0.354, 0.3901, 0.6597], ["O", 0.8454, 0.1654, 0.9656], ["Y", 0.692, 0.2964, 0.7695], ["O", 0.6745, 0.6297, 0.6956], ["O", 0.2349, 0.6088, 0.8022], ["O", 0.3718, 0.5636, 0.6811], ["Hf", 0.3906, 0.9816, 0.7253], ["Hf", 0.0162, 0.9892, 0.716], ["O", 0.1725, 0.3344, 0.9658], ["Hf", 0.3185, 0.2339, 0.7428], ["O", 0.4832, 0.319, 0.678], ["Hf", 0.942, 0.6114, 0.8384], ["O", 0.1122, 0.2071, 0.7355], ["O", 0.7847, 0.4944, 0.741], ["Hf", 0.0037, 0.0377, 0.8717], ["Hf", 0.3807, 0.4905, 0.8781], ["O", 0.4628, 0.4409, 0.7321], ["O", 0.4567, 0.1084, 0.9067], ["Hf", 0.8524, 0.0337, 0.9373], ["Y", 0.7593, 0.7959, 0.6603], ["O", 0.7165, 0.1268, 0.7986], ["Hf", 0.7425, 0.0698, 0.7056], ["Y", 0.0111, 0.6687, 0.7293], ["O", 0.8032, 0.9678, 0.7363], ["Y", 0.5225, 0.6718, 0.7192], ["O", 0.0019, 0.1585, 0.9062], ["Hf", 0.4733, 0.1374, 0.6555], ["O", 0.6568, 0.8369, 0.6274], ["O", 0.4609, 0.8776, 0.8004], ["O", 0.1067, 0.0431, 0.8329], ["O", 0.5114, 0.6648, 0.8532], ["O", 0.1809, 0.2181, 0.6789], ["O", 0.9897, 0.8605, 0.7492], ["O", 0.9816, 0.5056, 0.6308], ["O", 0.0011, 0.2195, 0.8535], ["O", 0.1646, 0.7399, 0.853], ["Hf", 0.8911, 0.2837, 0.8244], ["O", 0.3413, 0.1782, 0.6297], ["O", 0.3311, 0.6841, 0.6307], ["O", 0.9922, 0.487, 0.965], ["O", 0.8408, 0.6792, 0.6304], ["O", 0.6619, 0.3353, 0.9643], ["O", 0.9809, 0.0005, 0.6294], ["O", 0.5172, 0.6659, 0.9102], ["O", 0.0163, 0.2945, 0.7913], ["O", 0.5225, 0.736, 0.7642], ["O", 0.1756, 0.336, 0.6295], ["O", 0.153, 0.8408, 0.9634], ["O", 0.1245, 0.5489, 0.747], ["O", 0.8371, 0.2496, 0.7392], ["Hf", 0.8492, 0.4791, 0.937], ["Hf", 0.4912, 0.8394, 0.9349], ["O", 0.7995, 0.6448, 0.8603], ["O", 0.1469, 0.6717, 0.6837], ["O", 0.8463, 0.4358, 0.8079], ["O", 0.3611, 0.665, 0.9641], ["O", 0.3388, 0.1634, 0.9651], ["Hf", 0.5295, 0.0546, 0.8262], ["Hf", 0.3225, 0.1905, 0.8231], ["Hf", 0.2872, 0.9135, 0.8819], ["O", 0.3642, 0.067, 0.8479], ["O", 0.8856, 0.0053, 0.6842], ["O", 0.1257, 0.9538, 0.8958], ["O", 0.1553, 0.8293, 0.6294], ["O", 0.9853, 0.815, 0.6895], ["O", 0.3695, 0.3484, 0.8491], ["Hf", 0.0357, 0.3341, 0.7508], ["O", 0.5016, 0.2146, 0.7371], ["O", 0.3893, 0.3656, 0.9131], ["O", 0.2464, 0.8554, 0.7556], ["O", 0.9236, 0.2574, 0.6829], ["Hf", 0.6799, 0.9412, 0.7731], ["Hf", 0.6681, 0.1861, 0.8957], ["Hf", 0.0119, 0.6944, 0.6574], ["O", 0.6584, 0.3093, 0.6299], ["O", 0.6527, 0.1897, 0.6828], ["O", 0.2184, 0.465, 0.9095], ["O", 0.9829, 0.9816, 0.9632]]}, "definitions": "The barrier for holes is the channel's valence edge less the insulator's, and that for electrons is the insulator's conduction edge less the channel's. By our own rule, the glass's valence edge passes over one filled level for every 20 anions, which in oxides usually puts it 0.2 to 0.7 eV under the highest, and with nitrogen can put it further. Its conduction edge passes over up to as many empty levels that are spread over fewer than ten atoms.", "run_times": ["r²SCAN and HSE06 on the channel's crystal (8 atoms): 8 s on 16 vCPUs (Intel Xeon).", "melt, quench and vibrations of the glass with PET-MAD, 6 runs (106 atoms): 2,317 to 2,906 s each on 4 vCPUs (AMD EPYC).", "r²SCAN relaxation of the glass in the DFT code, 6 runs (106 atoms): 122 to 735 s each on 16 vCPUs (AMD EPYC, Intel Xeon).", "levels of the glass in the DFT code, once with HSE06 and twice with dielectric-dependent PBE0, 6 runs (106 atoms): 489 to 1,132 s each on 16 vCPUs (AMD EPYC, Intel Xeon).", "melt and quench of the insulator on the channel with PET-MAD, 10 runs (286 atoms): 1,287 to 5,938 s each on 16 vCPUs (AMD EPYC).", "r²SCAN relaxation of the stack in the DFT code, 10 runs (382 atoms): 294 to 981 s each on 16 vCPUs (AMD EPYC, Intel Xeon)."]}